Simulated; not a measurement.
{"property": "binding energies and charge levels of a defect pair", "host": "β-Ga₂O₃", "formula": "Ga2O3", "space_group": "C2/m", "defect": "In on a site of Ga next to N on a site of O", "symbol": "In_Ga–N_O", "method": "The defects' values and the gaps are calculated by DFT, and not measured. The main ones are the hybrid HSE06's, with PBE0's and r²SCAN's beside them where those were obtained. The program is the DFT code, a plane-wave PAW code, at 420 eV, with one mean-value k-point in each supercell. In every functional the cell is held at r²SCAN's lattice, and the host's sites and the distances between them are r²SCAN's. At each charge r²SCAN relaxed many starts in the small cell (sites, bonds made or broken, spins and random moves), and the best of those in the main cell. HSE06 then relaxed the best few at the charges that might be stable, with further starts where a carrier might settle on one atom. PBE0, whose gap is wider, relaxed HSE06's lowest states again. Charged cells have Kumagai and Oba's correction (Phys. Rev. B 89, 195205), by our own code, with the static permittivity. Band edges are the perfect crystal's in the same functional, a hybrid's from a coarse mesh plus r²SCAN's change to a fine one, and they aren't shifted to the measured gap. As a check of the size, r²SCAN's lowest structures were relaxed again in the large cell. There is no spin–orbit coupling, dispersion term or vibrational energy. Each run's spin is collinear and fixed. Open shells with no net spin were tried only on dangling bonds in a covalent crystal, or where some moments had turned over by themselves. Holes on separate anions were mostly tried only with parallel spins, so their net spin is undecided.", "known_error": "Against 60 measured levels of pairs, most of them in Si and none a deep one in an oxide, this method's HSE06 missed by 0.09 eV on average and by at most 0.42, so close levels or spins may be in the wrong order, and 14 of the 60 came out metastable or at or beyond a band's edge. Against 18 measured binding energies HSE06 missed by 0.21 eV on average and by at most 0.74, nearly always binding too strongly. Other functionals' values weren't checked against measurements. Levels in wide-gap oxides and nitrides are probably less sure, since they move with the share of exact exchange. The large cell moved about 95% of r²SCAN's levels and bindings by 0.09 eV or less, though it tends to move a layered host's further. Searching 61 defects again, with three times the random moves, found a lower state in HSE06 for 5 of them, by 0.2 to 0.5 eV, and at 7 of 183 stable charges.", "definitions": "The two parts are nearest neighbours of their kinds of site, except where an atom has left its site and joins them, and an interstitial lies beside its partner or on an atom beside it. A binding energy is the separate parts' energy less the pair's, so it's positive where they attract. At a fixed charge the parts share it in the cheapest way that their counted states allow, which may leave a hole (h⁺) or an electron (e⁻) to the crystal. At a given Fermi level each has its own stable charge, and electrons come and go at that level. A neutral defect is the lowest of its neutral state and its charged ones with their carriers given to the crystal, at the band's edge or self-trapped. Each charge has the lowest sites, shape and spin that were found for it, so a level may join states on unlike sites. Levels are thermodynamic. Stable charges, structures and unlabelled values are HSE06's. A level at or just beyond an edge is of a localised state, and may lie inside the real gap, above all where HSE06's is too narrow. Another functional's values are for the same charges, from its own valence band, and may lie outside its own gap. They're left out where no such state was obtained in it, or its lowest isn't counted. A state isn't counted if a carrier has over 30% of its weight spread on the far half of the atoms, so shallow, hydrogen-like levels are missing, and such a donor or acceptor shows as charged across the gap. Nor is one in which the host breaks down at an extreme charge, by joining its anions with more holes than the parts bring or by further atoms leaving their sites, though most that have a milder charge's shape do count, as do most pairs with v_O at +2. Such states weren't searched in full. A state's energy is its cell's less the perfect cell's, with its electrons exchanged at the valence band's top and no reservoir for its atoms. Its nearest atoms are in Å from its middle. An atom's moment is the spin in its share of the cell, which can be a neighbour's dangling bond's. A small v is a vacancy.", "notes_with_values_in_HSE06_unless_they_name_another_method": ["Some of these results are doubtful; see the notes after them."], "band_gap_eV": {"HSE06": 4.18, "PBE0": 4.9, "r2SCAN": 3.03}, "binding_energies": {"at_fixed_charge": [{"reaction": "In_Ga(0) + N_O(+4) + h⁺ → In_Ga–N_O(+5)", "doubt": "Undecided, since in HSE06 it would move by +1.3 eV with the rearranged states that aren't counted.", "binding_eV": {"HSE06": -1.51}}, {"reaction": "In_Ga(0) + N_O(+4) → In_Ga–N_O(+4)", "binding_eV": {"HSE06": -1.65, "PBE0": -1.67}}, {"reaction": "In_Ga(0) + N_O(+1) → In_Ga–N_O(+1)", "binding_eV": {"HSE06": -0.11, "PBE0": -0.11, "r2SCAN": -0.11, "r2SCAN_in_the_large_cell": -0.1}}, {"reaction": "In_Ga(0) + N_O(0) → In_Ga–N_O(0)", "binding_eV": {"HSE06": -0.12, "PBE0": -0.12, "r2SCAN": -0.13, "r2SCAN_in_the_large_cell": -0.13}}, {"reaction": "In_Ga(0) + N_O(-1) → In_Ga–N_O(-1)", "binding_eV": {"HSE06": -0.04, "PBE0": -0.04, "r2SCAN": -0.05, "r2SCAN_in_the_large_cell": -0.05}}], "by_fermi_level_in_HSE06": [{"fermi_level": "the host's own trapped hole's", "reaction": "In_Ga(0) + N_O(+4) → In_Ga–N_O(+5) + e⁻", "doubt": "Undecided, since in HSE06 it would move by +1.3 eV with the rearranged states that aren't counted.", "binding_eV": {"HSE06": -1.51}}, {"fermi_level": "mid-gap", "reaction": "In_Ga(0) + N_O(0) → In_Ga–N_O(0)", "binding_eV": {"HSE06": -0.12}}, {"fermi_level": "the conduction band's bottom", "reaction": "In_Ga(0) + N_O(-1) → In_Ga–N_O(-1)", "binding_eV": {"HSE06": -0.04}}], "between_neutral_defects_in_HSE06": {"binding_eV": {"HSE06": -0.12}, "with_their_carriers_in_the_crystal": []}, "further_apart_in_r2SCAN": {"charge": -1, "about": "Some pairings beyond nearest neighbours, on the nearest pair's kinds of site, each relaxed once at its spin, with no search. A negative energy means that it's bound more strongly.", "pairings": [{"sites_apart_Å": 3.64, "energy_above_the_nearest_pair_eV": {"r2SCAN": -0.02}}]}}, "stable_charges_in_HSE06": [5, 4, 1, 0, -1], "charge_transition_levels": [{"transition": "(+5/+4)", "above_valence_band_eV": {"HSE06": 0.38, "PBE0": 0.76}, "below_conduction_band_in_HSE06_eV": 3.8}, {"transition": "(+4/+1)", "above_valence_band_eV": {"HSE06": 0.54, "PBE0": 0.92}, "below_conduction_band_in_HSE06_eV": 3.64}, {"transition": "(+1/0)", "above_valence_band_eV": {"HSE06": 1.62, "PBE0": 2.0, "r2SCAN": 0.57, "r2SCAN_in_the_large_cell": 0.59}, "below_conduction_band_in_HSE06_eV": 2.57}, {"transition": "(0/-1)", "above_valence_band_eV": {"HSE06": 2.4, "PBE0": 2.8, "r2SCAN": 1.64, "r2SCAN_in_the_large_cell": 1.65}, "below_conduction_band_in_HSE06_eV": 1.78}], "levels_of_metastable_charges_between": [{"transition": "(+4/+3)", "above_valence_band_eV": {"HSE06": 0.63}, "below_conduction_band_in_HSE06_eV": 3.55}, {"transition": "(+3/+2)", "above_valence_band_eV": {"HSE06": 0.64, "r2SCAN": -0.41}, "below_conduction_band_in_HSE06_eV": 3.55}, {"transition": "(+2/+1)", "above_valence_band_eV": {"HSE06": 0.35, "r2SCAN": -0.41}, "below_conduction_band_in_HSE06_eV": 3.83}], "parts_alone": {"In_Ga": {"stable_charges_in_HSE06": [0], "charge_transition_levels": []}, "N_O": {"stable_charges_in_HSE06": [4, 2, 1, 0, -1], "charge_transition_levels": [{"transition": "(+4/+2)", "above_valence_band_eV": {"HSE06": 0.97, "PBE0": 1.35, "r2SCAN": 0.0, "r2SCAN_in_the_large_cell": 0.0}, "below_conduction_band_in_HSE06_eV": 3.21}, {"transition": "(+2/+1)", "above_valence_band_eV": {"HSE06": 1.22, "PBE0": 1.61, "r2SCAN": 0.31, "r2SCAN_in_the_large_cell": 0.31}, "below_conduction_band_in_HSE06_eV": 2.96}, {"transition": "(+1/0)", "above_valence_band_eV": {"HSE06": 1.61, "PBE0": 1.99, "r2SCAN": 0.55, "r2SCAN_in_the_large_cell": 0.57}, "below_conduction_band_in_HSE06_eV": 2.58}, {"transition": "(0/-1)", "above_valence_band_eV": {"HSE06": 2.48, "PBE0": 2.87, "r2SCAN": 1.72, "r2SCAN_in_the_large_cell": 1.73}, "below_conduction_band_in_HSE06_eV": 1.71}], "levels_of_metastable_charges_between": [{"transition": "(+4/+3)", "above_valence_band_eV": {"HSE06": 1.07, "PBE0": 1.46, "r2SCAN": 0.09, "r2SCAN_in_the_large_cell": 0.08}, "below_conduction_band_in_HSE06_eV": 3.11}, {"transition": "(+3/+2)", "above_valence_band_eV": {"HSE06": 0.87, "PBE0": 1.25, "r2SCAN": -0.08, "r2SCAN_in_the_large_cell": -0.08}, "below_conduction_band_in_HSE06_eV": 3.31}]}}, "states": [{"method": "HSE06", "charge": 5, "stable_for_fermi_levels_eV": [0.0, 0.38], "net_spin_μB": 0, "structure": "One O lies between the sites, with 1 N at 1.19 Å, 4 O at 2.11 to 2.74 Å, 1 In at 2.44 Å and 1 Ga at 2.68 Å. One In lies between the sites, with 5 O at 1.90 to 2.44 Å. One N lies between the sites, with 2 O at 1.19 to 1.33 Å. A 4-fold site of Ga is empty, 1.23 Å from the O, 1.34 Å from the In and 2.22 Å from the N. A 3-fold site of O is empty, 1.02 Å from the O, 2.85 Å from the In and 1.08 Å from the N. A 3-fold site of O is empty, 2.21 Å from the O, 2.79 Å from the In and 3.35 Å from the N. Of the host's other atoms, these have drawn together: Ga–O from 3.29 to 2.10 Å. Of the host's other atoms, these have drawn apart: Ga–O from 1.94 to 2.55 Å.", "energy_eV": {"HSE06": -1635.379}, "of_which_Kumagai_Oba_correction_eV": 3.649, "nearest_atoms": ["O 0.41 -0.26 0.36", "In -1.63 0.43 -0.78", "N 0.32 -1.29 0.94", "O 0.30 -1.16 2.27", "O -0.54 0.38 -2.33", "O -1.96 0.34 1.18", "O -3.25 1.80 -0.90", "O -3.23 -1.03 -0.89", "Ga 2.79 1.89 0.28", "Ga -0.62 -2.95 -0.38", "Ga 2.93 -1.14 0.20", "O -1.80 -2.59 0.96", "O 2.53 0.37 1.62", "O 2.45 -2.60 1.60", "O 0.09 1.86 2.53", "O 2.74 3.35 -0.89", "Ga -1.04 3.94 -0.55", "Ga -3.99 0.37 0.56"]}, {"method": "HSE06", "charge": 4, "stable_for_fermi_levels_eV": [0.38, 0.54], "net_spin_μB": 1, "structure": "One In lies between the sites, with 4 O at 1.93 to 2.12 Å and 1 N at 2.34 Å. One N lies 0.86 Å from a 4-fold site of Ga, with 1 O at 1.14 Å and 1 In at 2.34 Å. A 3-fold site of O is empty, 2.90 Å from the In and 1.88 Å from the N. Those two atoms are 2.34 Å apart. Of the host's other atoms, these have drawn together: O–Ga from 3.29 to 2.15 Å and Ga–O from 3.29 to 2.11 Å. Of the host's other atoms, these have drawn apart: Ga–O from 1.84 to 2.68 Å. Its largest moments, in μB, are 0.60 on N and 0.26 on O.", "energy_eV": {"HSE06": -1634.997}, "of_which_Kumagai_Oba_correction_eV": 2.318, "nearest_atoms": ["In -1.53 -0.31 -0.52", "N 0.63 -0.78 0.26", "O 0.85 -1.90 0.27", "O -0.31 -0.43 -2.00", "O -1.72 -0.42 1.48", "O -3.03 1.09 -0.60", "O -2.97 -1.87 -0.57", "Ga 3.03 1.06 0.64", "O 3.07 -0.43 -0.55", "O 0.32 1.06 2.84", "O 2.99 2.54 -0.53", "Ga -0.79 3.15 -0.21", "O 2.70 -0.44 1.96", "Ga -3.71 -0.45 1.07", "Ga -0.75 -3.99 -0.22"], "next_state_found": {"method": "HSE06", "higher_by_eV": {"HSE06": 0.05}, "net_spin_μB": 1, "structure": "One O lies 0.86 Å from a 4-fold site of Ga, with 1 N at 1.14 Å, 1 In at 2.39 Å, 6 O at 2.55 to 3.08 Å and 4 Ga at 2.79 to 3.18 Å. One In lies between the sites, with 5 O at 1.92 to 2.39 Å. One N lies on a 3-fold site of O, with 1 O at 1.14 Å and 1 Ga at 2.29 Å. A 3-fold site of O is empty, 1.84 Å from the O, 2.94 Å from the In and 2.93 Å from the N. Of the host's other atoms, these have drawn together: Ga–O from 3.29 to 2.11 Å. Its largest moments, in μB, are 0.49 on N and 0.35 on O."}}, {"method": "HSE06", "charge": 3, "stable_for_fermi_levels_eV": null, "net_spin_μB": 0, "structure": "One O lies 0.85 Å from a 4-fold site of Ga, with 1 N at 1.20 Å, 1 In at 2.24 Å, 6 O at 2.59 to 3.16 Å and 4 Ga at 2.69 to 3.09 Å. One In lies between the sites, with 5 O at 1.91 to 2.24 Å. One N lies on a 3-fold site of O, with 1 O at 1.20 Å and 2 Ga at 2.03 to 2.04 Å. A 3-fold site of O is empty, 1.84 Å from the O, 2.81 Å from the In and 2.97 Å from the N. Of the host's other atoms, these have drawn together: Ga–O from 3.29 to 2.11 Å.", "energy_eV": {"HSE06": -1634.367}, "of_which_Kumagai_Oba_correction_eV": 1.375}, {"method": "HSE06", "charge": 2, "stable_for_fermi_levels_eV": null, "net_spin_μB": 1, "structure": "One In lies on a 6-fold site of Ga, with 5 O at 2.04 to 2.19 Å and 1 N at 2.40 Å. One N lies 0.76 Å from a 3-fold site of O, with 1 O at 1.36 Å, 2 Ga at 2.03 to 2.04 Å and 1 In at 2.40 Å. Those two atoms are 2.40 Å apart. Its largest moments, in μB, are 0.63 on N and 0.18 on O.", "energy_eV": {"HSE06": -1633.729}, "of_which_Kumagai_Oba_correction_eV": 0.73}, {"method": "HSE06", "charge": 1, "stable_for_fermi_levels_eV": [0.54, 1.62], "net_spin_μB": 0, "structure": "One In lies on a 6-fold site of Ga, with 5 O at 2.07 to 2.23 Å and 1 N at 2.17 Å. One N lies 0.62 Å from a 3-fold site of O, with 1 O at 1.51 Å, 2 Ga at 1.95 Å and 1 In at 2.17 Å. Those two atoms are 2.17 Å apart.", "energy_eV": {"HSE06": -1633.379}, "of_which_Kumagai_Oba_correction_eV": 0.216, "nearest_atoms": ["In 1.07 0.00 -0.16", "N -1.07 0.00 0.16", "O -1.31 0.00 1.65", "Ga -1.94 1.55 -0.64", "Ga -1.93 -1.55 -0.65", "O 1.40 1.67 -1.34", "O 1.40 -1.68 -1.34", "O 3.04 -0.01 0.63", "O 0.94 -1.65 1.33", "O 0.93 1.64 1.34"], "next_state_found": {"method": "HSE06", "higher_by_eV": {"HSE06": 0.43}, "net_spin_μB": 0, "structure": "One In lies on a 4-fold site of Ga, with 3 O at 1.98 to 2.04 Å and 1 N at 2.11 Å. One N lies 0.68 Å from a 3-fold site of O, with 1 O at 1.50 Å, 2 Ga at 1.96 to 2.02 Å and 1 In at 2.11 Å. Those two atoms are 2.11 Å apart."}}, {"method": "HSE06", "charge": 0, "stable_for_fermi_levels_eV": [1.62, 2.4], "net_spin_μB": 1, "structure": "One N lies on a 3-fold site of O, with 2 Ga at 1.86 Å and 1 In at 2.09 Å. One In lies on a 6-fold site of Ga, with 1 N at 2.09 Å and 5 O at 2.10 to 2.22 Å. Those two atoms are 2.09 Å apart. Its largest moments, in μB, are 0.88 on N.", "energy_eV": {"HSE06": -1631.763}, "of_which_Kumagai_Oba_correction_eV": 0, "nearest_atoms": ["N -1.03 0.00 -0.16", "In 1.03 0.00 0.16", "Ga -1.98 1.58 -0.44", "Ga -1.98 -1.58 -0.44", "O 1.44 -1.69 -1.03", "O 1.44 1.69 -1.03", "O 3.01 0.00 0.94", "O 0.88 1.63 1.65", "O 0.88 -1.63 1.66", "O -1.44 0.00 2.50"], "next_state_found": {"method": "HSE06", "higher_by_eV": {"HSE06": 0.24}, "net_spin_μB": 1, "structure": "One In lies on a 6-fold site of Ga, with 5 O at 2.09 to 2.22 Å and 1 N at 2.12 Å. One N lies on a 3-fold site of O, with 2 Ga at 1.87 to 1.95 Å and 1 In at 2.12 Å. Those two atoms are 2.12 Å apart. Its largest moments, in μB, are 0.90 on N."}}, {"method": "HSE06", "charge": -1, "stable_for_fermi_levels_eV": [2.4, 4.18], "net_spin_μB": 0, "structure": "One In lies on a 6-fold site of Ga, with 5 O at 2.10 to 2.24 Å and 1 N at 2.12 Å. One N lies on a 4-fold site of O, with 3 Ga at 1.84 to 1.96 Å and 1 In at 2.12 Å. Those two atoms are 2.12 Å apart.", "energy_eV": {"HSE06": -1629.363}, "of_which_Kumagai_Oba_correction_eV": 0.086, "nearest_atoms": ["In 0.05 -0.79 -0.70", "N -0.05 0.79 0.70", "Ga -1.40 0.70 1.95", "Ga 1.74 0.70 1.42", "Ga 0.06 2.20 -0.67", "O -2.01 -0.85 -1.12", "O 0.44 -2.48 -1.92", "O 0.52 0.83 -2.00", "O 2.10 -0.92 0.02", "O -0.09 -2.49 0.75", "O 2.02 2.31 -0.03"], "next_state_found": {"method": "HSE06", "higher_by_eV": {"HSE06": 0.02}, "net_spin_μB": 0, "structure": "One In lies on a 6-fold site of Ga, with 1 N at 2.09 Å and 5 O at 2.10 to 2.25 Å. One N lies on a 4-fold site of O, with 3 Ga at 1.84 to 1.96 Å and 1 In at 2.09 Å. Those two atoms are 2.09 Å apart."}}], "search": {"charges_tried": [-3, -2, -1, 0, 1, 2, 3, 4, 5, 6, 7], "r2SCAN_relaxations_in_the_small_cell": 596, "r2SCAN_relaxations_in_the_main_cell": 70, "HSE06_relaxations": 35}, "host_crystal": {"lattice": "relaxed in r²SCAN", "primitive_cell_Å": ["0.0000 3.0389 0.0000", "-1.3883 0.0000 5.6397", "6.1273 -1.5195 0.0024"], "atoms_Å": ["Ga 0.7000 0.0000 1.6630", "Ga 4.0390 1.5195 3.9792", "Ga 3.9246 0.0000 1.0480", "Ga 0.8144 1.5195 4.5941", "O 1.1667 0.0000 3.4363", "O 3.5723 1.5195 2.2059", "O 2.0360 0.0000 0.3591", "O 2.7030 1.5195 5.2830", "O 5.0319 0.0000 4.2674", "O -0.2929 1.5195 1.3748"], "static_permittivity_in_r2SCAN_xx_yy_zz": [10.2, 10.4, 12.2], "supercells": {"small": {"atoms": 80, "nearest_image_Å": 9.5}, "main": {"atoms": 170, "nearest_image_Å": 12.6, "matrix": [[-2, -2, -1], [-4, 1, 0], [1, -1, -2]], "k_point": [0.23, -0.188, -0.083]}, "large": {"atoms": 340, "nearest_image_Å": 16.3}}}, "notes_on_the_results": {"notes_with_values_in_HSE06_unless_they_name_another_method": ["In_Ga–N_O(+5) is metastable: in r²SCAN the same atoms are 0.72 eV lower as another defect, which isn't counted and wasn't itself searched. There: One Ga lies between the sites, with 5 O at 1.81 to 1.99 Å. One Ga lies between the sites, with 4 O at 1.81 to 1.88 Å and 1 Ga at 2.52 Å. One In lies between the sites, with 5 O at 1.93 to 2.46 Å. One N lies 0.53 Å from a 4-fold site of Ga, with 2 O at 1.23 to 1.32 Å. A 4-fold site of Ga is empty, 2.18 Å from the Ga, 4.77 Å from the Ga and 1.14 Å from the In. A 3-fold site of O is empty, 2.55 Å from the Ga, 4.30 Å from the Ga and 2.59 Å from the In. A 4-fold site of Ga is empty, 1.49 Å from the Ga, 1.69 Å from the Ga and 4.38 Å from the In. Of the host's other atoms, these have drawn apart: O–Ga from 1.94 to 2.74 Å.", "In_Ga–N_O(+5) has more of the host's atoms off their sites than at -1, so its further carriers may be held by the rearranged host as much as by the defect.", "In_Ga–N_O(+5) has a charge correction of 3.6 eV, so its energy is less sure.", "In_Ga–N_O(+5) fits a point charge poorly, so its correction may be off by 0.3 eV, by a rough estimate.", "In_Ga–N_O(+4) is metastable: in r²SCAN the same atoms are 0.74 eV lower as another defect, which isn't counted and wasn't itself searched. There: One Ga lies between the sites, with 5 O at 1.85 to 2.04 Å and 1 Ga at 2.45 Å. One In lies between the sites, with 5 O at 2.06 to 2.39 Å and 1 N at 2.16 Å. One N lies 0.86 Å from a 4-fold site of Ga, with 2 O at 1.34 to 1.36 Å and 1 In at 2.16 Å. A 3-fold site of O is empty, 3.24 Å from the Ga, 1.68 Å from the In and 1.99 Å from the N. A 4-fold site of Ga is empty, 1.41 Å from the Ga, 1.82 Å from the In and 3.39 Å from the N. The two empty sites are 1.84 Å apart. Of the host's other atoms, these have drawn apart: Ga–O from 1.94 to 2.63 Å. Its largest moments, in μB, are 0.56 on N, 0.18 on O and 0.15 on O.", "In_Ga–N_O(+4) has rearranged so that the N lies 0.86 Å from a site of Ga, so its binding and levels aren't those of a plain pair on nearest sites.", "In_Ga–N_O(+4) fits a point charge poorly, so its correction may be off by 0.2 eV, by a rough estimate.", "In_Ga–N_O(+4) has a state in which atoms of the host have joined or left their sites, which isn't counted, whether the host or a guest holds the further holes. It would lie under the less positive charges for a Fermi level below 0.63 eV. The state that is given lies 0.27 eV above it.", "In_Ga–N_O(+5) has a state in which atoms of the host have joined or left their sites, which isn't counted, whether the host or a guest holds the further holes. It would lie under the less positive charges for a Fermi level below 1.06 eV. The state that is given lies 2.23 eV above it.", "In_Ga–N_O(+6) has a state in which atoms of the host have joined or left their sites, which isn't counted, whether the host or a guest holds the further holes. It would lie under the less positive charges for a Fermi level below 0.34 eV.", "In_Ga–N_O(+7) has a state in which atoms of the host have joined or left their sites, which isn't counted, whether the host or a guest holds the further holes. It would lie under the less positive charges for a Fermi level below 0.41 eV.", "N_O(+5) has a state in which atoms of the host have joined or left their sites, which isn't counted, whether the host or a guest holds the further holes. It would lie under the less positive charges for a Fermi level below 1.03 eV.", "In HSE06 the host traps a hole by itself, 0.24 eV from the band's edge, so a further one that a defect holds no more than 0.05 eV deeper isn't counted."]}, "run_times": ["search of many r²SCAN relaxations, four at a time, in the small cell, 13 runs (80 atoms): 779 to 1,861 s each on 16 vCPUs (AMD EPYC, Intel Xeon).", "r²SCAN relaxation, in the main cell, 72 runs: 52 to 599 s each on 8 vCPUs (AMD EPYC, Intel Xeon).", "HSE06 band edges, in the primitive cell (10 atoms): 16 s on 32 vCPUs (AMD EPYC).", "r²SCAN band edges, in the primitive cell, 2 runs (10 atoms): 4 to 44 s each on 32 vCPUs (AMD EPYC).", "HSE06 relaxation, in the main cell, 36 runs: 7 to 29 s each on one H100.", "r²SCAN relaxation, in the large cell: 58 s on 32 vCPUs (AMD EPYC).", "r²SCAN relaxation, in the large cell, 5 runs: 7 to 14 s each on one H100.", "PBE0 relaxation, in the main cell, 6 runs: 6 to 11 s each on one H100.", "PBE0 band edges, in the primitive cell (10 atoms): 13 s on 32 vCPUs (AMD EPYC)."]}